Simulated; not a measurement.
{"formula": "LaMgAg4In2", "space_group": "R-3m", "property": "plasma frequency and Fermi velocity", "method": {"name": "r²SCAN", "program": "The DFT code and BoltzTraP2 26.3.1", "known_error": "In our tests on 28 metals, its plasma frequencies missed the measured ones by 13% in the median and were mostly too high, most of all in the magnets Fe and FeSn, at 1.7 and 2.6 times the measured."}, "notes": ["BoltzTraP2 interpolated the bands from 1008 irreducible k-points. The sums over the Fermi surface are at 300 K, without spin–orbit coupling. The plasma frequency is Drude's, unscreened. All electrons are taken to have one mean free path λ, which isn't calculated. Correlations that make electrons heavier are left out."], "values": {"plasma_frequency_eV": 5.04, "rms_fermi_velocity_1e5_m_per_s": 6.66, "resistivity_times_mean_free_path_1e-16_ohm_m2": 14.0, "lowest_plasma_frequency_eV": 4.42, "highest_plasma_frequency_eV": 5.33, "resistivity_times_mean_free_path_along_best_axis_1e-16_ohm_m2": 13.2, "resistivity_times_mean_free_path_along_worst_axis_1e-16_ohm_m2": 15.8}, "structure": {"cell": {"a": 4.715, "c": 27.019}, "sites": [["La", "3a", 0, 0, 0], ["Mg", "3b", 0, 0, 0.5], ["Ag", "6c", 0, 0, 0.1348], ["Ag", "6c", 0, 0, 0.3988], ["In", "6c", 0, 0, 0.246]], "relaxed_in": "r²SCAN", "starting_structure": "a calculated one from the Alexandria database"}, "ground_state": {"method": "r²SCAN", "program": "dft", "energy_above_hull_meV_per_atom": 63, "magnetic_order": "none"}, "notes_on_the_results": {"notes": ["The plasma frequency is 5.33 eV in the ab plane and 4.42 along c, with a root mean square of 5.04. On their own k-mesh, these sums have 0.48 states per eV and atom at the Fermi level.", "The resistivity times λ is 13.2 × 10⁻¹⁶ Ω m² in the ab plane and 15.8 along c, with a harmonic mean of 14.0."]}, "run_times": {"this_property": ["r²SCAN single point with band energies (8 atoms, 338 k-points, bands at 50 k-points): 12 s on 4 vCPUs (AMD EPYC).", "r²SCAN single point with band energies, 6 runs (8 atoms, 338 k-points): from 10 s (bands at 144 k-points) to 27 s (bands at 1,008 k-points) on 16 vCPUs (AMD EPYC), summing to 95 s.", "BoltzTraP2, band interpolation and Boltzmann transport, 4 runs (8 atoms, 6 bands): from 12 s (144 irreducible k-points) to 18 s (1,008 irreducible k-points) on 4 vCPUs (AMD EPYC), summing to 57 s.", "Together these used 30 vCPU-minutes."]}}